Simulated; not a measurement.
{"formula": "AgBiAuTe3", "space_group": "P2_1/m", "property": "plasma frequency and Fermi velocity", "method": {"name": "r²SCAN+rVV10", "program": "The DFT code and BoltzTraP2 26.3.1", "known_error": "In our tests on 28 metals, its plasma frequencies missed the measured ones by 13% in the median and were mostly too high, most of all in the magnets Fe and FeSn, at 1.7 and 2.6 times the measured."}, "notes": ["BoltzTraP2 interpolated the bands from 1198 irreducible k-points. The sums over the Fermi surface are at 300 K, without spin–orbit coupling. The plasma frequency is Drude's, unscreened. All electrons are taken to have one mean free path λ, which isn't calculated. Correlations that make electrons heavier are left out."], "values": {"plasma_frequency_eV": 3.32, "rms_fermi_velocity_1e5_m_per_s": 5.35, "resistivity_times_mean_free_path_1e-16_ohm_m2": 26.0, "lowest_plasma_frequency_eV": 2.7, "highest_plasma_frequency_eV": 3.71, "resistivity_times_mean_free_path_along_best_axis_1e-16_ohm_m2": 21.7, "resistivity_times_mean_free_path_along_worst_axis_1e-16_ohm_m2": 34.6}, "structure": {"cell": {"a": 8.485, "b": 4.387, "c": 9.319, "beta": 98.15}, "sites": [["Ag", "2e", 0.1493, 0.25, 0.1558], ["Bi", "2e", 0.6559, 0.25, 0.1807], ["Au", "2e", 0.5978, 0.25, 0.5069], ["Te", "2e", 0.0906, 0.25, 0.8495], ["Te", "2e", 0.2193, 0.25, 0.462], ["Te", "2e", 0.6143, 0.25, 0.8585]], "relaxed_in": "r²SCAN+rVV10", "starting_structure": "a calculated one from the Alexandria database"}, "ground_state": {"method": "r²SCAN+rVV10", "program": "dft", "energy_above_hull_meV_per_atom": 70, "magnetic_order": "none"}, "notes_on_the_results": {"notes": ["The plasma frequency is 3.71 eV along b, 3.46 at 19° from [10−1] and 2.70 at 14° from [101], with a root mean square of 3.32. On their own k-mesh, these sums have 0.42 states per eV and atom at the Fermi level.", "The resistivity times λ is 21.7 × 10⁻¹⁶ Ω m² along b, 24.7 along [10−1] and 34.6 at 5° from [101], with a harmonic mean of 26.0."]}, "run_times": {"this_property": ["r²SCAN+rVV10 single point with band energies, 8 runs (12 atoms, 140 k-points): from 30 s (bands at 64 k-points) to 52 s (bands at 320 k-points) on 16 vCPUs (Intel Xeon), summing to 5.9 min.", "BoltzTraP2, band interpolation and Boltzmann transport, 4 runs (12 atoms, 5 bands): from 3 s (64 irreducible k-points) to 6 s (1,198 irreducible k-points) on 4 vCPUs (AMD EPYC), summing to 15 s.", "Together these used 95 vCPU-minutes."]}}